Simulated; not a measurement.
{"material": "amorphous SiO₂/largely crystalline HfO₂ with an oxide layer of 75% Al and 25% Ge", "family": "dipole layers between amorphous silica and largely crystalline hafnia", "design": {"dopant": "Ge", "codopant": "Al", "share": 75}, "added_cations_1e14_per_cm2": {"Al": 5.44, "Ge": 1.81}, "method": "Learned potentials made this structure. NEP89 quenched the two films, and PET-MAD relaxed them, and then, with every mass set to 25 u, melted the middle of the stack at 5000 K, held it at 3200 K for 4.5 ps, cooled it to 1400 K in 9 ps and then to 100 K, and relaxed it. r²SCAN at 500 eV (PAW, Γ point, dipole correction) then relaxed it for up to 12 steps, towards 0.12 eV/Å. Atoms tagged 0 stayed where the potentials put them, and those tagged 2 moved as one body. The undoped stacks' and crystalline oxides' values were calculated beforehand in the DFT code, with the same PAW files. A threshold shift is the vacuum step of a blank, which is the same stack with a layer of HfO₂, less this stack's.", "check_against_measurements": "This method missed its check: for six elements, differences between mean shifts were 0.32 V off, where 0.25 was allowed and predicting no change gives 0.44. That supports a large change's direction, and not its size. The other quantities are unchecked. Measured with Al alone, in other stacks: +40 mV for each 10¹⁴/cm² (Suarez-Segovia et al., IEEE Electron Device Letters), and +0.12 V for 0.56 nm of its oxide (Zheng et al., IEEE Transactions on Electron Devices, 2022). No measured shift was compared for Ge.", "limits": "There is no silicon channel, gate metal or fixed charge, and the layer was put at the interface by hand. The potentials have no explicit long-range electrostatics. PET-MAD's energies favour large dipoles more than r²SCAN's do, so it probably exaggerates differences between layers. The slab's free faces can set its gap. The melt's height is fixed by an assumed volume for each oxide, which the added thickness mostly repeats.", "note": "This is one small glass. Its step scatters from glass to glass by 0.6 to 1.2 V, depending on the layer, so only the mean of many is a prediction. A state's shares are as the DFT code divides it among the atoms, and another division would give other shares.", "zero_of_the_shifts": "The blank only adds HfO₂ to HfO₂, which should shift nothing, yet its vacuum step lies 0.26 ± 0.05 V from that of the stack with no layer, for an unknown cause. So the zero of these shifts is unsure by about that much, and those from the blank were mostly more negative than the measured ones.", "threshold_shift_of_all_cells_V": {"mean": 0.224, "standard_error": 0.083, "cells": 125, "mean_from_the_stack_with_no_layer": 0.476}, "r2SCAN": {"vacuum_step_hafnia_less_silica_eV": -2.487, "slab_gap_eV": 3.47, "highest_filled_state_shares": {"O": 0.96, "Si": 0.02, "Hf": 0.02, "Ge": 0.0, "Al": 0.0}, "lowest_empty_state_shares": {"O": 0.51, "Si": 0.0, "Hf": 0.32, "Ge": 0.15, "Al": 0.02}, "threshold_shift_V": 1.198, "largest_force_left_eV_per_angstrom": 0.075, "dopants": {"Al": {"effective_coordination_number": 3.91, "oxygen_bond_angstrom": 1.756, "share_of_its_oxygens_on_Si": 0.3, "share_of_its_oxygens_on_Hf": 0.78}, "Ge": {"effective_coordination_number": 4.09, "oxygen_bond_angstrom": 1.782, "share_of_its_oxygens_on_Si": 0.0, "share_of_its_oxygens_on_Hf": 1.0}}, "Si_O_Si_bridges": 41, "oxygens_on_one_Si": 14, "O_O_bonds": 0}, "structure_from_the_learned_potentials": {"cell_angstrom": [10.5, 10.5, 28.0], "elements": "O O O Si O Si Si Si Si O O O Si O O Si O O Si O Si O O Si O Si O Si O Si O O O O O Si O O Si O Si O O O O O O Si O O O O O O O Si O Si Si Si Si O Si O O O O O Si O O O O Hf O Hf Hf O O O O O O O O O Hf Hf O O O Hf O Hf O O O O Hf O Hf O O O Hf O Hf Hf O O O O Hf Hf Hf O Hf Hf O Hf O O O Hf Hf Hf O O O Hf O Hf O O O O O O O O Hf O O O Ge O O Al O O O O Al O Al O O Ge Al Al O O O Al O", "tags": "101001111001011111000011000010001111110101010010000100011110101101010100221221221222211121211122222122112111212212211112111122121221112121111222111111111111111111111", "positions_angstrom": [[2.528, 5.162, 10.259], [8.64, 5.703, 7.405], [2.42, 9.829, 8.993], [5.654, 4.928, 6.595], [6.681, 10.021, 8.704], [6.048, 1.001, 9.037], [1.267, 3.247, 13.776], [2.566, 6.358, 11.393], [1.483, 4.753, 9.106], [6.353, 4.644, 8.041], [8.553, 8.902, 7.286], [1.009, 2.879, 12.205], [1.719, 0.686, 8.386], [4.938, 0.929, 12.626], [5.945, 5.98, 10.548], [9.378, 10.021, 11.392], [4.687, 0.958, 9.928], [0.253, 0.314, 11.688], [2.967, 1.622, 5.817], [2.766, 3.223, 5.506], [8.082, 9.222, 8.784], [2.188, 3.916, 7.874], [7.471, 7.809, 9.377], [1.225, 1.53, 11.265], [8.873, 7.211, 5.258], [7.969, 4.474, 8.252], [9.904, 9.843, 5.246], [2.728, 4.519, 6.459], [9.344, 5.31, 11.883], [0.227, 0.651, 5.787], [0.451, 7.987, 6.627], [4.494, 1.259, 5.323], [7.069, 2.82, 12.755], [9.186, 9.879, 9.76], [8.198, 4.548, 9.798], [3.143, 8.368, 9.187], [1.247, 1.624, 9.627], [6.43, 8.233, 11.702], [8.563, 2.838, 5.864], [4.582, 3.22, 11.416], [8.208, 5.837, 5.834], [7.017, 1.848, 10.066], [2.876, 1.287, 7.411], [7.546, 8.772, 14.57], [8.455, 3.114, 7.478], [5.592, 3.574, 5.73], [2.746, 3.788, 14.058], [9.53, 8.482, 6.073], [0.432, 0.506, 7.402], [6.58, 5.996, 5.787], [1.726, 0.815, 5.124], [2.504, 7.734, 10.532], [4.114, 5.325, 6.721], [0.811, 6.047, 8.413], [7.326, 1.817, 5.448], [6.09, 7.581, 10.239], [2.738, 1.161, 11.632], [4.242, 1.646, 11.345], [4.737, 0.497, 14.144], [1.43, 6.865, 7.161], [7.745, 1.943, 11.543], [1.761, 5.754, 6.01], [9.438, 4.183, 10.753], [0.24, 4.046, 9.824], [8.563, 4.352, 5.178], [4.324, 9.484, 14.376], [5.712, 1.647, 7.562], [4.763, 8.2, 9.458], [5.797, 2.002, 5.991], [9.319, 8.584, 12.097], [2.737, 7.598, 7.792], [9.898, 2.016, 5.483], [8.205, 2.85, 21.062], [9.679, 9.849, 22.447], [6.48, 2.374, 16.822], [9.68, 2.85, 22.447], [1.841, 8.099, 21.344], [4.378, 8.145, 18.981], [0.475, 4.598, 22.814], [2.954, 6.349, 21.059], [1.668, 0.924, 19.065], [5.676, 6.351, 20.865], [8.534, 1.101, 22.875], [3.282, 4.6, 22.873], [8.203, 6.353, 21.063], [3.016, 3.14, 16.937], [6.377, 5.776, 15.576], [5.835, 2.981, 18.585], [0.474, 8.1, 22.817], [6.818, 8.027, 19.074], [5.674, 9.85, 20.866], [5.594, 9.996, 18.803], [4.257, 4.337, 19.174], [9.657, 5.446, 15.905], [0.428, 2.849, 20.859], [5.723, 1.099, 22.822], [2.957, 2.85, 21.058], [8.534, 8.102, 22.876], [4.428, 2.848, 22.449], [6.825, 4.6, 19.297], [7.092, 1.101, 21.351], [3.281, 1.1, 22.872], [5.099, 7.185, 16.032], [0.609, 0.476, 16.89], [7.093, 4.6, 21.349], [9.551, 7.973, 19.065], [5.347, 6.097, 18.77], [10.337, 10.262, 18.713], [0.425, 9.848, 20.86], [5.641, 4.881, 17.196], [0.426, 6.35, 20.86], [8.535, 4.602, 22.874], [7.8, 7.664, 13.0], [7.09, 8.101, 21.352], [1.844, 4.598, 21.344], [4.275, 0.95, 18.361], [5.413, 4.92, 12.089], [2.643, 1.014, 17.261], [9.443, 1.404, 18.983], [4.425, 9.849, 22.45], [1.514, 8.004, 19.14], [8.013, 6.66, 16.735], [1.478, 4.429, 19.152], [7.059, 2.72, 14.887], [1.842, 1.1, 21.343], [9.679, 6.35, 22.446], [9.454, 6.667, 14.301], [5.723, 4.599, 22.819], [6.255, 0.807, 14.68], [4.426, 6.348, 22.449], [5.678, 2.849, 20.865], [7.58, 10.229, 15.796], [0.386, 6.334, 17.258], [3.054, 9.196, 16.892], [3.281, 8.1, 22.871], [9.414, 5.068, 19.065], [0.474, 1.1, 22.814], [8.658, 9.591, 17.405], [3.888, 6.066, 12.28], [6.717, 1.098, 19.252], [10.204, 3.299, 18.917], [2.953, 9.85, 21.059], [8.203, 9.851, 21.062], [5.722, 8.1, 22.824], [0.017, 6.49, 18.994], [9.158, 2.675, 11.254], [8.143, 0.43, 11.997], [2.878, 4.491, 18.116], [0.25, 4.488, 14.253], [1.365, 6.403, 12.422], [3.255, 6.194, 17.744], [8.701, 1.394, 15.382], [4.582, 8.796, 15.906], [6.616, 5.99, 13.51], [3.81, 3.199, 15.253], [3.804, 1.394, 15.21], [5.357, 3.932, 14.755], [2.898, 7.877, 18.098], [8.181, 7.944, 17.957], [10.299, 1.806, 15.965], [0.947, 1.985, 14.714], [8.02, 4.381, 15.452], [5.891, 9.646, 16.821], [10.442, 5.842, 13.091], [10.276, 3.341, 16.906]]}, "structure_after_r2SCAN": {"cell_angstrom": [10.5, 10.5, 28.0], "elements": "O O O Si O Si Si Si Si O O O Si O O Si O O Si O Si O O Si O Si O Si O Si O O O O O Si O O Si O Si O O O O O O Si O O O O O O O Si O Si Si Si Si O Si O O O O O Si O O O O Hf O Hf Hf O O O O O O O O O Hf Hf O O O Hf O Hf O O O O Hf O Hf O O O Hf O Hf Hf O O O O Hf Hf Hf O Hf Hf O Hf O O O Hf Hf Hf O O O Hf O Hf O O O O O O O O Hf O O O Ge O O Al O O O O Al O Al O O Ge Al Al O O O Al O", "tags": "101001111001011111000011000010001111110101010010000100011110101101010100221221221222211121211122222122112111212212211112111122121221112121111222111111111111111111111", "positions_angstrom": [[2.541, 5.135, 10.245], [8.64, 5.703, 7.405], [2.397, 9.818, 9.008], [5.654, 4.928, 6.595], [6.681, 10.021, 8.704], [6.023, 0.974, 8.992], [1.368, 3.022, 13.684], [2.602, 6.321, 11.38], [1.486, 4.751, 9.089], [6.353, 4.644, 8.041], [8.553, 8.902, 7.286], [1.031, 2.776, 12.118], [1.719, 0.686, 8.386], [4.984, 0.658, 12.449], [5.889, 5.909, 10.426], [9.405, 9.899, 11.354], [4.643, 0.874, 9.832], [0.275, 0.191, 11.677], [2.967, 1.622, 5.817], [2.766, 3.223, 5.506], [8.082, 9.222, 8.784], [2.188, 3.916, 7.874], [7.465, 7.8, 9.364], [1.239, 1.402, 11.236], [8.873, 7.211, 5.258], [7.969, 4.474, 8.252], [9.904, 9.843, 5.246], [2.728, 4.519, 6.459], [9.37, 5.212, 11.879], [0.227, 0.651, 5.787], [0.451, 7.987, 6.627], [4.494, 1.259, 5.323], [7.083, 2.658, 12.624], [9.239, 9.815, 9.726], [8.188, 4.518, 9.807], [3.142, 8.365, 9.184], [1.242, 1.603, 9.627], [6.469, 8.05, 11.704], [8.563, 2.838, 5.864], [4.546, 3.059, 11.374], [8.208, 5.837, 5.834], [6.997, 1.819, 9.998], [2.876, 1.287, 7.411], [7.591, 8.37, 14.463], [8.455, 3.114, 7.478], [5.592, 3.574, 5.73], [2.856, 3.52, 13.956], [9.53, 8.482, 6.073], [0.432, 0.506, 7.402], [6.58, 5.996, 5.787], [1.726, 0.815, 5.124], [2.539, 7.71, 10.545], [4.114, 5.325, 6.721], [0.811, 6.047, 8.413], [7.326, 1.817, 5.448], [6.08, 7.524, 10.199], [2.738, 1.003, 11.626], [4.23, 1.487, 11.276], [4.826, 0.108, 13.93], [1.43, 6.865, 7.161], [7.782, 1.826, 11.42], [1.761, 5.754, 6.01], [9.448, 4.106, 10.71], [0.247, 4.03, 9.793], [8.563, 4.352, 5.178], [4.452, 9.078, 14.149], [5.712, 1.647, 7.562], [4.766, 8.204, 9.458], [5.797, 2.002, 5.991], [9.344, 8.458, 12.048], [2.737, 7.598, 7.792], [9.898, 2.016, 5.483], [8.26, 2.404, 20.802], [9.734, 9.403, 22.187], [6.566, 1.906, 16.611], [9.735, 2.403, 22.187], [1.896, 7.653, 21.084], [4.395, 7.735, 18.771], [0.529, 4.151, 22.554], [3.009, 5.903, 20.799], [1.717, 0.483, 18.821], [5.73, 5.905, 20.605], [8.588, 0.654, 22.615], [3.337, 4.153, 22.613], [8.258, 5.906, 20.803], [3.1, 2.711, 16.742], [6.44, 5.356, 15.395], [5.852, 2.564, 18.337], [0.529, 7.654, 22.557], [6.859, 7.617, 18.847], [5.729, 9.403, 20.606], [5.599, 9.588, 18.568], [4.3, 3.954, 18.973], [9.694, 5.059, 15.79], [0.483, 2.402, 20.599], [5.777, 0.653, 22.562], [3.011, 2.403, 20.798], [8.589, 7.655, 22.616], [4.483, 2.402, 22.189], [6.882, 4.158, 19.041], [7.146, 0.654, 21.091], [3.336, 0.654, 22.612], [5.231, 6.79, 16.026], [0.675, 0.062, 16.63], [7.148, 4.154, 21.089], [9.591, 7.546, 18.852], [5.4, 5.696, 18.494], [10.403, 9.815, 18.464], [0.48, 9.402, 20.6], [5.658, 4.404, 16.974], [0.481, 5.904, 20.6], [8.59, 4.156, 22.614], [7.906, 7.341, 12.851], [7.144, 7.655, 21.092], [1.898, 4.152, 21.084], [4.295, 0.55, 18.152], [5.397, 4.788, 11.934], [2.698, 0.592, 17.004], [9.508, 0.95, 18.752], [4.48, 9.403, 22.19], [1.571, 7.611, 18.894], [8.046, 6.217, 16.604], [1.532, 3.958, 18.914], [7.137, 2.338, 14.68], [1.897, 0.654, 21.083], [9.734, 5.904, 22.186], [9.498, 6.376, 14.268], [5.778, 4.152, 22.559], [6.348, 0.419, 14.438], [4.481, 5.902, 22.189], [5.732, 2.402, 20.605], [7.649, 9.88, 15.618], [0.5, 5.932, 17.07], [3.14, 8.781, 16.64], [3.336, 7.653, 22.611], [9.472, 4.632, 18.802], [0.528, 0.654, 22.554], [8.731, 9.176, 17.193], [3.92, 5.968, 12.261], [6.756, 0.654, 19.009], [10.253, 2.849, 18.674], [3.008, 9.404, 20.8], [8.257, 9.404, 20.803], [5.776, 7.653, 22.564], [0.051, 6.069, 18.771], [9.188, 2.578, 11.156], [8.16, 0.32, 11.896], [2.935, 4.074, 17.898], [0.373, 4.257, 14.178], [1.405, 6.34, 12.42], [3.294, 5.771, 17.512], [8.792, 1.01, 15.132], [4.692, 8.377, 15.683], [6.639, 5.693, 13.366], [3.91, 2.799, 15.083], [3.887, 0.99, 15.007], [5.44, 3.544, 14.593], [2.946, 7.456, 17.839], [8.222, 7.55, 17.746], [10.382, 1.402, 15.724], [1.068, 1.695, 14.533], [8.076, 3.996, 15.27], [5.944, 9.292, 16.6], [10.543, 5.642, 13.069], [10.319, 2.918, 16.679]]}, "run_times": ["melt and quench of 2 cells with the learned potential PET-MAD, 64 runs (165 atoms): 2,256 to 6,742 s each on 4 vCPUs (AMD EPYC, Intel Xeon).", "r²SCAN relaxation, 128 runs (165 atoms): 96 to 715 s each on 16 vCPUs (AMD EPYC, Intel Xeon).", "HSE06 single point, 4 runs (165 atoms): 383 to 537 s each on 16 vCPUs (AMD EPYC)."]}